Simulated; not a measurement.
{"formula": "YAg3F7", "space_group": "Cm", "property": "electric field gradients and quadrupole couplings", "method": {"name": "r²SCAN", "program": "dft", "known_error": "In our tests on 74 crystals, none a known magnet or with a U, 83 quadrupole couplings lay typically 10% from the measured ones, but small ones can be far off, and in four salts with nearly degenerate d orbitals Fe's Mössbauer splittings were mostly 1.6 to 3 times too large."}, "notes": ["The gradients are for atoms at rest. Vzz is the tensor's principal value of largest size. A site's number counts its element's sites in the structure's order.", "The gradients are those of the magnetic state, whose order, uneven filling of the orbitals or slight distortion can give a site a gradient or an asymmetry that the structure's symmetry forbids. Where it makes a site's atoms differ, the largest is given.", "The remaining notes are on the crystal's structure and ground state.", "Without a U, r²SCAN can turn an insulating oxide or halide with moments into a metal.", "r²SCAN can give a metal moments that are too large, or that the real one lacks, and can choose the wrong order."], "caution": "Some of these results are doubtful; see the notes after them.", "values": {"sites": {"Ag1": {"Vzz_1e21_V_per_m2": 3.22, "asymmetry": 0.55, "Vzz_axis": "at 45° to its shortest bond (to F)"}, "Ag2": {"Vzz_1e21_V_per_m2": 4.79, "asymmetry": 0.39, "Vzz_axis": "at 61° to its shortest bond (to F)"}, "Y": {"Vzz_1e21_V_per_m2": -2.17, "asymmetry": 0.78}, "F1": {"Vzz_1e21_V_per_m2": 4.64, "asymmetry": 1.0}, "F2": {"Vzz_1e21_V_per_m2": 4.24, "asymmetry": 0.13}, "F3": {"Vzz_1e21_V_per_m2": 5.09, "asymmetry": 0.61}, "F4": {"Vzz_1e21_V_per_m2": 3.6, "asymmetry": 0.53}, "F5": {"Vzz_1e21_V_per_m2": 4.84, "asymmetry": 0.54}}}, "structure": {"cell": {"a": 8.05, "b": 7.636, "c": 6.444, "beta": 122.92}, "sites": [["Ag", "2a", 0, 0, 0], ["Ag", "4b", 0.0059, 0.2676, 0.4922], ["Y", "2a", 0.4503, 0, 0.9572], ["F", "2a", 0.1223, 0, 0.6839], ["F", "2a", 0.3344, 0, 0.213], ["F", "2a", 0.6806, 0, 0.8762], ["F", "4b", 0.1118, 0.2884, 0.2317], ["F", "4b", 0.3825, 0.2403, 0.7298]], "relaxed_in": "r²SCAN", "starting_structure": "a calculated one from the Alexandria database"}, "ground_state": {"method": "r²SCAN", "program": "dft", "energy_above_hull_meV_per_atom": 70, "magnetic_order": "ferromagnetic", "kind_of_order_is_decided_in_this_method": false}, "notes_on_the_results": {"notes": ["By Löwdin's projections, Ag1's d orbitals hold 9.78 electrons, and dxy + dx²−y² − (dxz + dyz)/2 − dz² is −0.01, with z along the axis of Vzz; Ag2's d orbitals hold 9.71 electrons, and dxy + dx²−y² − (dxz + dyz)/2 − dz² is +0.05, with z along the axis of Vzz. These counts move charge from anions to cations, so they compare only between sites with like neighbours, and to about 0.03 electron. A positive imbalance makes Vzz more positive, but uneven p orbitals, which aren't counted, often outweigh it.", "At Y, F1, F2, F3, F4 and F5, a coarser mesh of k-points may change the gradient by up to a quarter, or by 0.04 × 10²¹ V/m² where it is small.", "Where the asymmetry is near 1, Vzz's sign and axis say little.", "The remaining notes are on the crystal's structure and ground state.", "Started from a learned potential's guess instead, DFT relaxes the crystal into another form, with space group Cm and 15.08 Å³ per atom, which is 5 meV per atom lower, and which the energy above the hull doesn't count.", "The magnetic order is undecided, since the lowest states are too close to rank with confidence.", "The ground state's Fermi level lies about 0.2 eV below a gap of about 2.3 eV, with 1 hole between them for every 11 atoms."]}, "run_times": {"this_property": ["r²SCAN single point with electric field gradients, 2 runs (11 atoms, spin-polarised): 47 s (567 k-points) and 1.7 min (1,152 k-points) on 16 vCPUs (AMD EPYC).", "r²SCAN single point (11 atoms, 600 k-points, spin-polarised): 76 s on 16 vCPUs (AMD EPYC).", "Together these used 61 vCPU-minutes."]}}